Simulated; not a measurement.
{"material": "amorphous SiO₂/largely crystalline HfO₂ with an oxide layer of 50% Gd and 50% Zr", "family": "dipole layers between amorphous silica and largely crystalline hafnia", "design": {"dopant": "Gd", "codopant": "Zr", "share": 50}, "added_cations_1e14_per_cm2": {"Gd": 3.63, "Zr": 3.63}, "method": "Learned potentials made this structure. NEP89 quenched the two films, and PET-MAD relaxed them, and then, with every mass set to 25 u, melted the middle of the stack at 5000 K, held it at 3200 K for 4.5 ps, cooled it to 1400 K in 9 ps and then to 100 K, and relaxed it. r²SCAN in VASP at 420 eV (PAW, Γ point, dipole correction) then relaxed it for up to 12 steps, towards 0.12 eV/Å. Atoms tagged 0 stayed where the potentials put them, and those tagged 2 moved as one body. A threshold shift is the vacuum step of a blank, which is the same stack with a layer of HfO₂, less this stack's. The learned potential is poor for open 4f shells, so it melted Y in place of Gd, and only the DFT relaxation tells the two apart. There Gd is trivalent, with its 4f electrons held in the core, so their levels are left out of the gap. Our DFT code has no PAW file of Eu, Gd or Yb with 4f in the core, so VASP calculated these cells. The undoped ones are our DFT code's.", "check_against_measurements": "This method missed its check: for six elements, differences between mean shifts were 0.32 V off, where 0.25 was allowed and predicting no change gives 0.44. That supports a large change's direction, and not its size. The other quantities are unchecked. Measured with Gd alone, in other stacks: about −0.35 V from a cap of unknown dose, though +0.11 V without the gate's silicon overlayer (Caraveo-Frescas et al., Applied Physics Letters, 2012). No measured shift was compared for Zr.", "limits": "There is no silicon channel, gate metal or fixed charge, and the layer was put at the interface by hand. The potentials have no explicit long-range electrostatics. PET-MAD's energies favour large dipoles more than r²SCAN's do, so it probably exaggerates differences between layers. The slab's free faces can set its gap. The melt's height is fixed by an assumed volume for each oxide, which the added thickness mostly repeats.", "note": "This is one small glass. Its step scatters from glass to glass by 0.6 to 1.2 V, depending on the layer, so only the mean of many is a prediction. A state's shares are of its weight inside VASP's PAW spheres, and another division would give other shares.", "zero_of_the_shifts": "The blank only adds HfO₂ to HfO₂, which should shift nothing, yet its vacuum step lies 0.26 ± 0.05 V from that of the stack with no layer, for an unknown cause. So the zero of these shifts is unsure by about that much, and those from the blank were mostly more negative than the measured ones. This layer's mean shift is negative from the blank and positive from the stack with no layer, so the calculation doesn't show which way it moves a threshold.", "threshold_shift_of_all_cells_V": {"mean": -0.202, "standard_error": 0.063, "cells": 128, "mean_from_the_stack_with_no_layer": 0.063}, "r2SCAN": {"vacuum_step_hafnia_less_silica_eV": -1.547, "slab_gap_eV": 4.461, "highest_filled_state_shares": {"Si": 0.0, "O": 0.93, "Hf": 0.04, "Zr": 0.01, "Gd": 0.02}, "lowest_empty_state_shares": {"Si": 0.0, "O": 0.14, "Hf": 0.86, "Zr": 0.0, "Gd": 0.0}, "threshold_shift_V": -0.37, "largest_force_left_eV_per_angstrom": 0.181, "dopants": {"Gd": {"effective_coordination_number": 5.15, "oxygen_bond_angstrom": 2.273, "share_of_its_oxygens_on_Si": 0.5, "share_of_its_oxygens_on_Hf": 0.33}, "Zr": {"effective_coordination_number": 5.26, "oxygen_bond_angstrom": 2.083, "share_of_its_oxygens_on_Si": 0.22, "share_of_its_oxygens_on_Hf": 0.61}}, "Si_O_Si_bridges": 43, "oxygens_on_one_Si": 10, "O_O_bonds": 0}, "structure_from_the_learned_potentials": {"cell_angstrom": [10.5, 10.5, 29.0], "elements": "Si Si O O Si O Si O O O O O Si O O O Si O O O O Si O O Si O O O O O Si O O O O O O Si O O Si O O O Si O O O O O O Si O Si O O O Si O Si Si O Si Si Si Si Si O Si O Si O O O O Hf O Hf O O Hf O O Hf Hf Hf O Hf Hf O Hf O O O O O O O O Hf Hf O O O Hf Hf O Hf O O O O O Hf O O Hf Hf O O O Hf O O O O O Hf O O O Hf Hf O O O O Hf Hf Hf O O O O Zr O Zr O Gd O Zr O Zr O O O Gd O O O Gd O O Gd O O", "tags": "1110110010101001010011110011100110001110111001110010000001111010000001102221222211111211211112222121222122122211211222111121112111222122112121211111111111111111111111", "positions_angstrom": [[0.599, 8.244, 10.62], [0.84, 5.347, 11.111], [9.621, 7.765, 9.925], [8.092, 8.083, 7.743], [0.251, 2.993, 9.106], [0.05, 9.004, 11.922], [3.524, 4.917, 7.768], [3.116, 3.634, 6.824], [4.201, 8.382, 10.277], [4.098, 6.416, 5.277], [4.155, 3.098, 11.293], [0.769, 2.7, 5.848], [2.208, 7.611, 15.252], [2.774, 8.664, 6.247], [2.64, 6.227, 7.41], [7.654, 1.532, 9.698], [5.498, 5.743, 5.909], [0.391, 4.506, 9.751], [1.29, 6.825, 5.321], [4.812, 10.078, 5.841], [6.547, 6.962, 10.534], [4.386, 4.517, 10.532], [1.398, 6.819, 10.737], [3.522, 0.454, 10.725], [6.309, 0.128, 6.035], [5.06, 5.32, 7.415], [9.589, 3.378, 12.748], [4.333, 5.896, 11.383], [3.317, 4.594, 9.321], [6.863, 2.955, 7.478], [2.055, 2.389, 6.804], [5.125, 1.894, 9.199], [4.644, 0.373, 15.586], [10.346, 6.828, 7.662], [1.585, 2.335, 8.362], [8.13, 5.674, 8.756], [0.496, 1.274, 13.055], [7.37, 0.686, 11.082], [5.909, 1.177, 11.63], [6.619, 6.899, 5.853], [9.945, 1.916, 12.005], [10.386, 2.1, 10.443], [5.365, 7.992, 12.673], [3.594, 10.123, 8.276], [2.75, 7.057, 6.016], [7.765, 4.81, 11.389], [5.864, 4.498, 9.812], [7.452, 9.616, 10.976], [6.418, 1.572, 5.276], [9.166, 7.465, 5.421], [8.553, 1.118, 12.117], [3.431, 10.082, 6.669], [10.021, 4.987, 5.91], [7.791, 7.989, 6.136], [2.642, 0.963, 6.306], [6.151, 4.342, 5.302], [6.517, 0.387, 7.62], [5.067, 7.373, 11.241], [1.675, 9.191, 9.833], [3.25, 9.626, 9.788], [4.637, 1.642, 10.731], [9.66, 3.036, 7.831], [7.096, 5.491, 10.056], [9.029, 7.041, 8.582], [10.364, 6.546, 6.051], [6.956, 3.012, 5.845], [6.589, 1.735, 8.505], [8.534, 3.008, 5.448], [9.867, 3.431, 6.256], [1.712, 4.456, 12.086], [8.82, 4.819, 12.588], [7.341, 9.453, 5.582], [6.063, 7.331, 23.718], [8.456, 9.08, 21.711], [3.256, 0.33, 23.666], [5.706, 3.693, 18.232], [5.734, 2.081, 21.907], [9.872, 0.327, 22.196], [6.063, 0.332, 23.718], [3.206, 9.082, 21.709], [0.332, 7.303, 18.075], [1.84, 3.82, 19.819], [4.555, 5.68, 18.061], [2.934, 2.026, 19.563], [0.437, 3.815, 18.286], [7.207, 9.08, 23.296], [1.84, 5.4, 17.802], [8.337, 2.061, 19.61], [4.621, 7.331, 22.192], [6.477, 7.682, 16.157], [3.182, 9.038, 19.63], [7.088, 0.303, 19.994], [4.342, 7.284, 20.082], [5.734, 5.58, 21.906], [3.205, 2.082, 21.709], [0.814, 0.328, 23.722], [3.205, 5.584, 21.709], [7.358, 9.561, 17.789], [8.504, 3.832, 23.67], [8.237, 5.546, 19.609], [1.959, 5.578, 23.296], [6.063, 3.832, 23.72], [0.484, 9.08, 21.908], [1.892, 7.446, 19.414], [7.208, 5.58, 23.297], [1.959, 2.079, 23.296], [10.065, 9.196, 18.189], [7.208, 2.08, 23.297], [0.813, 3.829, 23.724], [3.254, 3.831, 23.665], [7.162, 7.308, 19.338], [7.121, 3.864, 19.821], [8.455, 2.082, 21.712], [5.749, 7.372, 17.941], [3.79, 7.323, 15.651], [3.255, 7.331, 23.668], [9.871, 7.328, 22.197], [4.622, 3.832, 22.192], [4.354, 0.31, 20.102], [9.648, 3.792, 20.022], [10.189, 4.152, 16.107], [3.057, 5.594, 19.551], [0.483, 5.579, 21.91], [9.781, 2.072, 18.092], [9.734, 0.091, 15.922], [9.614, 7.36, 20.016], [0.483, 2.079, 21.912], [5.827, 0.307, 18.485], [4.357, 3.781, 19.88], [1.956, 0.118, 19.082], [0.815, 7.329, 23.721], [1.96, 9.078, 23.296], [9.871, 3.828, 22.197], [2.632, 3.313, 15.068], [8.504, 7.331, 23.671], [8.504, 0.329, 23.669], [9.714, 8.672, 14.282], [8.501, 9.193, 19.57], [4.623, 0.332, 22.194], [0.485, 0.52, 17.523], [5.734, 9.082, 21.906], [9.594, 0.378, 20.1], [8.455, 5.583, 21.712], [9.712, 5.526, 18.201], [3.46, 1.793, 16.152], [4.626, 9.067, 18.152], [8.361, 9.017, 15.844], [1.724, 6.104, 14.818], [5.139, 8.887, 14.638], [1.716, 0.556, 15.88], [8.658, 5.386, 16.138], [10.005, 5.815, 12.08], [0.59, 10.095, 14.27], [7.267, 9.339, 14.246], [2.203, 8.829, 14.182], [6.911, 2.02, 18.062], [8.412, 8.451, 12.422], [1.845, 2.326, 17.756], [7.171, 5.135, 17.572], [4.832, 3.55, 16.411], [0.978, 4.138, 14.081], [8.346, 5.299, 14.057], [1.426, 8.098, 16.596], [3.397, 5.156, 16.125], [4.353, 1.797, 18.122], [9.257, 7.225, 16.465]]}, "structure_after_r2SCAN": {"cell_angstrom": [10.5, 10.5, 29.0], "elements": "Si Si O O Si O Si O O O O O Si O O O Si O O O O Si O O Si O O O O O Si O O O O O O Si O O Si O O O Si O O O O O O Si O Si O O O Si O Si Si O Si Si Si Si Si O Si O Si O O O O Hf O Hf O O Hf O O Hf Hf Hf O Hf Hf O Hf O O O O O O O O Hf Hf O O O Hf Hf O Hf O O O O O Hf O O Hf Hf O O O Hf O O O O O Hf O O O Hf Hf O O O O Hf Hf Hf O O O O Zr O Zr O Gd O Zr O Zr O O O Gd O O O Gd O O Gd O O", "tags": "1110110010101001010011110011100110001110111001110010000001111010000001102221222211111211211112222121222122122211211222111121112111222122112121211111111111111111111111", "positions_angstrom": [[0.662, 8.221, 10.518], [0.886, 5.309, 10.988], [9.644, 7.762, 9.913], [8.092, 8.083, 7.743], [0.245, 2.96, 9.068], [0.134, 9.091, 11.764], [3.524, 4.917, 7.768], [3.116, 3.634, 6.824], [4.264, 8.35, 10.253], [4.098, 6.416, 5.277], [4.182, 3.056, 11.309], [0.769, 2.7, 5.848], [2.433, 7.152, 14.818], [2.774, 8.664, 6.247], [2.64, 6.227, 7.41], [7.665, 1.55, 9.69], [5.498, 5.743, 5.909], [0.361, 4.483, 9.661], [1.29, 6.825, 5.321], [4.812, 10.078, 5.841], [6.602, 6.886, 10.47], [4.367, 4.482, 10.538], [1.434, 6.795, 10.65], [3.56, 0.394, 10.758], [6.309, 0.128, 6.035], [5.06, 5.32, 7.415], [9.702, 3.251, 12.544], [4.38, 5.873, 11.389], [3.309, 4.59, 9.322], [6.863, 2.955, 7.478], [2.055, 2.389, 6.804], [5.124, 1.861, 9.205], [5.293, -0.026, 15.802], [10.346, 6.828, 7.662], [1.585, 2.335, 8.362], [8.13, 5.674, 8.756], [0.647, 1.185, 12.875], [7.401, 0.638, 11.033], [5.954, 1.138, 11.622], [6.619, 6.899, 5.853], [10.01, 1.759, 11.878], [10.397, 1.979, 10.322], [5.64, 7.943, 12.559], [3.594, 10.123, 8.276], [2.75, 7.057, 6.016], [7.81, 4.66, 11.268], [5.832, 4.445, 9.786], [7.458, 9.577, 10.83], [6.418, 1.572, 5.276], [9.166, 7.465, 5.421], [8.614, 0.987, 12.066], [3.431, 10.082, 6.669], [10.021, 4.987, 5.91], [7.791, 7.989, 6.136], [2.642, 0.963, 6.306], [6.151, 4.342, 5.302], [6.517, 0.387, 7.62], [5.144, 7.329, 11.182], [1.741, 9.144, 9.737], [3.305, 9.594, 9.773], [4.664, 1.6, 10.742], [9.66, 3.036, 7.831], [7.098, 5.394, 10.001], [9.029, 7.041, 8.582], [10.364, 6.546, 6.051], [6.956, 3.012, 5.845], [6.589, 1.735, 8.505], [8.534, 3.008, 5.448], [9.867, 3.431, 6.256], [1.812, 4.355, 11.841], [8.92, 4.673, 12.415], [7.341, 9.453, 5.582], [6.469, 6.834, 23.235], [8.862, 8.583, 21.228], [3.662, -0.167, 23.183], [6.08, 3.213, 17.871], [6.14, 1.584, 21.424], [10.278, -0.17, 21.714], [6.469, -0.166, 23.236], [3.612, 8.585, 21.226], [0.709, 6.83, 17.678], [2.232, 3.307, 19.354], [4.919, 5.177, 17.641], [3.29, 1.529, 19.153], [0.811, 3.319, 17.834], [7.613, 8.583, 22.813], [2.222, 4.901, 17.369], [8.722, 1.534, 19.131], [5.027, 6.834, 21.709], [6.839, 7.083, 15.837], [3.612, 8.54, 19.152], [7.49, -0.16, 19.444], [4.78, 6.791, 19.61], [6.14, 5.083, 21.423], [3.611, 1.585, 21.226], [1.22, -0.17, 23.239], [3.611, 5.087, 21.227], [7.709, 9.041, 17.364], [8.91, 3.334, 23.188], [8.647, 5.032, 19.187], [2.365, 5.081, 22.814], [6.469, 3.335, 23.237], [0.89, 8.582, 21.426], [2.325, 6.959, 18.953], [7.614, 5.083, 22.814], [2.365, 1.581, 22.814], [10.407, 8.745, 17.713], [7.614, 1.582, 22.814], [1.219, 3.332, 23.242], [3.66, 3.333, 23.182], [7.61, 6.834, 19.008], [7.531, 3.344, 19.401], [8.861, 1.585, 21.229], [6.174, 6.814, 17.657], [4.031, 6.906, 15.164], [3.661, 6.834, 23.185], [10.277, 6.831, 21.714], [5.028, 3.334, 21.71], [4.764, -0.209, 19.61], [10.051, 3.291, 19.56], [10.462, 3.657, 15.714], [3.433, 5.095, 19.095], [0.889, 5.081, 21.427], [10.233, 1.537, 17.664], [10.157, -0.335, 15.48], [10.062, 6.89, 19.551], [0.889, 1.582, 21.429], [6.153, -0.144, 17.894], [4.752, 3.349, 19.506], [2.386, -0.372, 18.594], [1.221, 6.831, 23.238], [2.366, 8.58, 22.813], [10.277, 3.331, 21.715], [3.1, 2.834, 14.619], [8.91, 6.834, 23.188], [8.91, -0.168, 23.186], [9.968, 8.18, 13.928], [8.868, 8.736, 19.117], [5.029, -0.165, 21.711], [0.956, 0.014, 17.03], [6.14, 8.584, 21.423], [9.996, -0.122, 19.659], [8.861, 5.086, 21.229], [10.12, 5.027, 17.802], [3.851, 1.399, 15.834], [5.025, 8.514, 17.679], [8.814, 8.572, 15.564], [1.951, 5.623, 14.504], [5.495, 8.526, 14.662], [2.191, 0.084, 15.394], [8.956, 4.955, 15.822], [10.038, 5.736, 11.913], [0.811, 9.675, 13.763], [7.57, 9.072, 14.114], [2.326, 8.32, 13.692], [7.297, 1.572, 17.593], [8.36, 8.231, 12.19], [2.26, 1.842, 17.278], [7.51, 4.745, 17.291], [5.257, 3.075, 16.023], [1.281, 3.556, 13.78], [8.384, 5.082, 13.869], [1.765, 7.706, 16.206], [3.829, 4.738, 15.639], [4.739, 1.456, 17.807], [9.642, 6.75, 16.152]]}, "run_times": ["melt and quench of 2 cells with the learned potential PET-MAD, 64 runs (166 atoms): 2,068 to 4,930 s each on 4 vCPUs (AMD EPYC, Intel Xeon).", "r²SCAN relaxation in VASP, 128 runs (166 atoms): 1,004 to 11,550 s each on 16 vCPUs (AMD EPYC, Intel Xeon).", "HSE06 single point in VASP, 4 runs (166 atoms): 1,607 to 2,056 s each on 16 vCPUs (AMD EPYC, Intel Xeon)."]}